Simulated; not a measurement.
{"formula": "KMnPO4·H2O", "space_group": "Pmn2_1", "property": "refractive index and optical absorption", "method": {"name": "r²SCAN+U by independent particles, moved to HSE06's gap, without excitons, local fields, phonons or spin–orbit coupling", "program": "dft", "known_error": "We have no test on magnets, and in our tests on 54 other crystals with direct gaps over 1.2 eV, it missed the refractive index measured below the gap by 3% on average."}, "notes": ["In a magnet one shift for all transitions is crude, and those within an ion's own shell, which colour many such crystals, are missing.", "The onsets share the error of HSE06's gap. We have no test on such salts of divalent manganese, and in our tests on ten ionic halides without moments, to which it gave 4 to 6 eV, HSE06 was 1.1 to 2.6 eV narrower than the measured band gap.", "The remaining notes are on the crystal's structure and ground state.", "In our tests on oxides of divalent Mn or Ni, the gap in r²SCAN with a U was mostly too narrow, by up to 1.8 eV.", "r²SCAN+U can choose the wrong magnetic order, or give one to a crystal that really has none."], "values": {"refractive_index_at_long_wavelengths": 1.61, "electronic_permittivity": 2.58, "refractive_index_at_589_nm": 1.62, "refractive_index_at_589_nm_by_polarisation": {"along a": 1.62, "along b": 1.61, "along c": 1.63}, "birefringence_at_long_wavelengths": 0.013, "birefringence_at_589_nm": 0.013, "abbe_number": 67, "onset_of_direct_absorption_at_1_per_μm_eV": 6.21, "onset_above_band_gap_eV": 1.11, "onset_of_direct_absorption_at_10_per_μm_eV": 7.47, "direct_absorption_at_589_nm_per_μm": 0, "efficiency_of_an_ideal_solar_cell_0.5_μm_thick_by_direct_absorption_percent": 0.0}, "structure": {"cell": {"a": 5.687, "b": 8.326, "c": 4.864}, "sites": [["K", "2a", 0, 0.0398, 0], ["Mn", "2a", 0, 0.481, 0.111], ["H", "4b", 0.1363, 0.2977, 0.5564], ["P", "2a", 0, 0.7202, 0.546], ["O", "2a", 0, 0.2853, 0.4362], ["O", "2a", 0, 0.6845, 0.8547], ["O", "2a", 0, 0.8998, 0.4934], ["O", "4b", 0.2175, 0.6378, 0.4055]], "relaxed_in": "r²SCAN+U (U = 1.7 eV on Mn)", "starting_structure": "a calculated one from the Materials Project"}, "ground_state": {"method": "r²SCAN+U", "program": "dft", "energy_above_hull_meV_per_atom": 0, "magnetic_order": "antiferromagnetic"}, "notes_on_the_results": {"notes": ["Every transition is moved up by 1.02 eV, which makes the least direct gap 5.13 eV, as in HSE06. The band gap in HSE06 is 5.10 eV, and without phonons nothing is absorbed between the two.", "The transition across r²SCAN+U's least direct gap, at Γ, is weak: its Kane energy 2|p|²/m is 0.07 eV, as a mean over polarisations (0.21 along a, 0.00 along b and 0.00 along c). The first transition at that point whose mean Kane energy is 1 eV or more lies 2.58 eV higher.", "Direct absorption that is under 1 per μm, but can still matter in a thick piece, begins at the least direct gap of 5.13 eV.", "Some polarisation reaches 1 per μm at 6.19 eV, and at 6.30 eV all of them do, a spread of 0.11 eV. By axis, it is first reached at 6.19 eV along a, 6.30 eV along b and 6.28 eV along c.", "Up to 12 eV, the mean ε₂, smoothed, has peaks of 2.0 at 9.4 eV and 2.5 at 11.0 eV."]}, "run_times": {"this_property": ["HSE06 single point with band energies (20 atoms, 24 k-points, bands at 4 k-points, spin-polarised): 44 s on 16 vCPUs (AMD EPYC).", "r²SCAN+U single point with independent-particle optics, 2 runs (20 atoms, 180 k-points, spin-polarised): 55 s (1 k-point for the optics, 43 empty bands) and 11 min (64 empty bands) on 16 vCPUs (AMD EPYC).", "Together these used 3.5 vCPU-hours."]}}